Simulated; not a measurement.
{"formula": "RbNpCl5", "space_group": "C2/c", "property": "refractive index and optical absorption", "method": {"name": "r²SCAN+rVV10 by independent particles, moved to HSE06's gap, without excitons, local fields, phonons or spin–orbit coupling", "program": "dft", "known_error": "We have no test on magnets, and in our tests on 54 other crystals with direct gaps over 1.2 eV, it missed the refractive index measured below the gap by 3% on average."}, "notes": ["Spin–orbit coupling, which is left out, splits a partly filled f shell, and may change the gap and this spectrum markedly.", "The onsets share the error of HSE06's gap. We have no test on such magnets, and in our tests on four magnetic dioxides of actinides HSE06 missed the measured gap by 0.3 eV on average.", "Coordinates of k are in the reciprocal axes of the conventional cell.", "The remaining notes are on the crystal's structure and ground state.", "A partly filled 5f shell has several states in r²SCAN, and a calculation can end in one that is up to 0.1 eV per atom above the lowest, with another gap and another ranking of the magnetic orders.", "The ground state's moments on neptunium are the spins alone, without the orbital moments that spin–orbit coupling brings. The real moments on neptunium, and their order, may be quite different, or they may vanish.", "r²SCAN puts the filled 5f levels of neptunium too high and the empty ones too low, so the real gap may be much wider than r²SCAN's, as it was by 1.5 to 2 eV in our tests of three dioxides.", "r²SCAN+rVV10 can choose the wrong magnetic order, or give one to a crystal that really has none."], "caution": "Some of these results are doubtful; see the notes after them.", "structure": {"cell": {"a": 11.707, "b": 7.352, "c": 10.957, "beta": 114.44}, "sites": [["Rb", "4e", 0, 0.5016, 0.25], ["Np", "4a", 0, 0, 0], ["Cl", "4e", 0, 0.0355, 0.25], ["Cl", "8f", 0.1205, 0.3025, 1.042], ["Cl", "8f", 0.1998, 0.1831, 0.6172]], "relaxed_in": "r²SCAN+rVV10", "starting_structure": "a calculated one from the Alexandria database"}, "values": {"refractive_index_at_long_wavelengths": 1.75, "electronic_permittivity": 3.06, "refractive_index_at_589_nm": 1.78, "refractive_index_at_589_nm_by_polarisation": {"at 14° from c": 1.72, "along b": 1.81, "at 39° from a": 1.82}, "birefringence_at_long_wavelengths": 0.081, "birefringence_at_589_nm": 0.092, "abbe_number": 30, "onset_of_direct_absorption_at_1_per_μm_eV": 3.73, "onset_above_band_gap_eV": 0.48, "onset_of_direct_absorption_at_10_per_μm_eV": 4.57, "direct_absorption_at_589_nm_per_μm": 0, "efficiency_of_an_ideal_solar_cell_0.5_μm_thick_by_direct_absorption_percent": 0.7}, "ground_state": {"method": "r²SCAN+rVV10", "program": "dft", "energy_above_hull_meV_per_atom": 45, "magnetic_order": "antiferromagnetic"}, "notes_on_the_results": {"notes": ["Every transition is moved up by 1.72 eV, which makes the least direct gap 3.28 eV, as in HSE06. The band gap in HSE06 is 3.26 eV, and without phonons nothing is absorbed between the two.", "The transition across r²SCAN+rVV10's least direct gap, at the zone-boundary point k = (0, 0, 0.5), is forbidden or nearly so: its Kane energy 2|p|²/m is under 0.01 eV. No transition at that point up to 3.0 eV higher has a mean Kane energy of 1 eV.", "Direct absorption that is under 1 per μm, but can still matter in a thick piece, begins at the least direct gap of 3.28 eV.", "Some polarisation reaches 1 per μm at 3.33 eV, but from 3.82 to 4.34 eV none does, and only at 4.52 eV do they all. The first polarisation lies along a and the last at 6° from c, 60° apart. In between, the strongest absorption falls back to 0.00 per μm, at 4.06 eV.", "Up to 10 eV, the mean ε₂, smoothed by 0.1 eV, has 6 peaks, of which the lowest in energy and the most prominent are 1.0 at 4.7 eV, 3.0 at 6.9 eV, 2.2 at 7.8 eV and 2.8 at 8.8 eV.", "The shift exceeds the gap that it corrects, so the strength of the absorption near the edge is uncertain. Where that absorption is strong, the index is uncertain too, even at long wavelengths. In a magnet one shift for all transitions is crude, and those within an ion's own shell, which colour many such crystals, are missing. With Np, spin–orbit coupling could lower the edge by anything from almost nothing to about 1.2 eV, and no value from this spectrum is corrected for that. If p, d or f levels of Np form a band edge, spin–orbit coupling mixes them, which can brighten a weak or forbidden transition, though not one that parity forbids, and can shrink the spread between polarisations. r²SCAN+rVV10 misplaces the f levels of Np, so the transitions from or to them are unreliable.", "A weaker band lies below the main absorption, and the onset at 1 per μm may be either's.", "The remaining notes are on the crystal's structure and ground state.", "The crystal's relaxation moved far from the starting structure."]}, "run_times": {"this_property": ["HSE06 single point with band energies, 2 runs (14 atoms, 18 k-points, spin-polarised): 6.3 min (bands at 7 k-points) and 18 min (bands at 5 k-points) on 16 vCPUs (Intel Xeon).", "PBEsol+U single point, 2 runs (14 atoms, 9 k-points, spin-polarised): 16 to 28 s each on 4 vCPUs.", "PBEsol+U single point (14 atoms, 9 k-points, spin-polarised): 21 s on 16 vCPUs (AMD EPYC).", "PBEsol+U search for the lowest filling of the orbitals (14 atoms, 9 k-points, spin-polarised, light settings): 3.4 min on 4 vCPUs (Intel Xeon).", "r²SCAN+rVV10 single point with independent-particle optics, 2 runs (14 atoms, 96 k-points, spin-polarised): 2.5 min (1 k-point for the optics, 51 empty bands) and 17 min (99 empty bands, k·p interpolation between the k-points) on 16 vCPUs (Intel Xeon).", "Together these used 12 vCPU-hours."]}}